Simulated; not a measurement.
{"film": "amorphous In–Ga–Zn oxide (In:Ga:Zn = 2:3:1)", "defect": "one added H", "method": "Plane-wave PAW DFT in VASP 6.6.1, with the potentials In_d, Ga_d_GW, Zn, O and H, at 450 eV, in a periodic amorphous cell of about 72 metal atoms, made self-consistent at the one k-point (¼, ¼, ¼). Each run begins with a rough one in PBEsol, which in a charged cell gives a BRMIX warning, as it starts from neutral atoms. Every run is a single point at a structure that r²SCAN relaxed in our DFT code, in a cell that a learned potential had quenched. A defect's structure is a minimum from a search about one site. It needn't be the lowest there, nor its charge the stable one. The cell has one defect for about 100 O, and a uniform background cancels any charge. Its O are matched to the perfect film's by the least movement, which also names any vacant site, and a distance from the defect is from the nearest of that site and its H. r²SCAN and LAK are meta-GGAs, and HSE06 is a screened hybrid. A shift is a core electron's binding energy, as XPS sees it, less its element's mean in the perfect cell. An initial-state shift has no hole, and is that of the depth of r²SCAN's 1s level, for the metals too. A shift with the hole comes from the cost in total energy of taking an electron from one atom's O 1s, In 3d, Ga 2p or Zn 2p shell and out of the cell, while the valence electrons relax, without spin, and the atoms and the other core electrons are held. That cost less the 1s level's depth is set against its mean over eight O, or two atoms of that metal, drawn at random from the perfect cell, and the difference is added to the initial-state shift. A defect's cell is aligned with the perfect one on the levels of the half of the atoms that lie furthest from the defect. The atoms described are any hydroxyl's O, the nearest metal to any H on metal and, where electrons are trapped, the nearby metal or pair of metals whose spheres gain most s electrons in r²SCAN. Beside an H, those must also match the metals that hold the electrons in our DFT code. If that leaves no O or no metal, the most changed one is added, which is that within 4 Å whose 1s level the defect moves most, up or down. In, Ga and Zn count as bonded to O within 2.65, 2.35 and 2.5 Å, and to H within 2.45, 2.2 and 2.25, and H to O within 1.3.", "film's_making": "The film is modelled by 8 cubic, periodic and stoichiometric cells of 174 atoms, with no surface and no hydrogen of their own. A learned potential cooled each from a melt, at 10 K/ps from 1,900 to 700 K, at no pressure. r²SCAN relaxed the cells to zero pressure, though a cube keeps a shear stress of about 1 GPa, and aged them: it put a vacancy (neutral, and +2) or a proton at each O, or a hydride beside each metal atom, relaxed, undid that and relaxed again, and kept any form that was over 0.04 eV lower with no O–O or metal–metal bond. A wider search can still find lower ones. A sputtered or ALD film isn't made so, and its structure may differ.", "known_errors": "An initial-state shift can have the wrong sign beside a defect: in our first 450 or so defects, r²SCAN's hole added 0.4 to 1.0 eV at a hydroxyl, and took 0.3 to 1.0 eV from a metal with trapped electrons, 0.2 ± 0.1 from a hydride's metal and 0.1 ± 0.2 from an O beside a vacancy. Beside a charged defect that was alone, with no free carriers, the shifts would be roughly 0.2 eV higher for each positive charge and lower for each negative one, which can be 100% of them, and that isn't added. The few drawn atoms leave the zero of the shifts with a hole unsure by about 0.04 eV, or 8% of a shift of 0.5 eV. In five defects' cells, a cutoff of 600 eV or four k-points moved r²SCAN's shifts by at most 0.01 eV, or 2% of their mean size. Between gases, such shifts were within about 5% of those of PySCF with all electrons, though each metal had only two or three gases. No larger cell was tried, and no second code has repeated a film.", "lab_check": "Against hydroxyls' measured O 1s shifts in eight crystalline hydroxides and oxyhydroxides, r²SCAN's were 14% (0.16 eV) off on average, mostly too small, which passes our bar of 25%. LAK's and HSE06's were 12% off. In amorphous InGaZnO₄, ZnGa₂O₄ and ZnAl₂O₄, seven separations of O 1s from a metal's line, less the same in that metal's own oxide, were 92% (0.23 eV) off in r²SCAN, which misses that bar, though the sources themselves scatter by 0.1 to 0.3 eV. The shifts of metal–metal bonds in GaSe and InSe had the right sign and were 33% too small, but are too few for a test. No shift at a vacancy or a hydride was checked.", "series": "XPS shifts: added H atoms in amorphous In–Ga–Zn oxide (In:Ga:Zn = 2:3:1)", "cell": {"name": "cell 7, site 124", "atoms_with_no_defect": "In24 Ga36 Zn12 O102", "side_Å": 12.98, "film's_density_g/cm³": 5.81}, "charge": "−1", "hydrogen_is": "a hydroxyl", "atoms_within_4_Å_of_the_defect_or_described_below,_by_their_numbers_in_this_cell,_xyz_in_Å": "H 174: 0.00 0.00 0.00; O 86: 0.85 -0.42 -0.40; O 169: -1.16 0.87 0.35; Ga 31: 1.32 1.18 -1.19; Ga 53: -1.78 0.56 -1.40; In 9: 1.04 -1.76 1.24; O 121: -1.85 -1.32 -1.16; O 92: -0.27 1.47 -2.13; O 117: -1.11 -1.77 1.67; Zn 68: -1.81 0.25 2.04; O 173: 1.67 -0.12 2.41; O 124: 1.90 2.33 0.16; Zn 63: -1.66 2.73 0.59; Ga 54: -1.08 -2.43 -2.38; In 13: -2.90 -2.22 0.41; O 171: 0.34 -3.31 -1.58; In 19: 2.90 1.48 1.79; O 127: 3.75 0.19 -0.19; O 168: -1.61 2.35 2.59; O 132: 2.48 1.72 -2.52; O 148: 3.05 -2.37 0.99; Ga 30: -4.02 1.36 -1.42", "about_this_form": ["This form is a minimum in r²SCAN, but not in HSE06. Relaxing it in HSE06 in our DFT code led to another structure, with a move of 0.5 Å and a formation energy about 0.1 eV lower. All values here, HSE06's included, are at r²SCAN's structure.", "A wider search in r²SCAN has since found a lower form at this site and charge.", "Its H is bonded as at charge +1, and metals nearby trap the two further electrons. Except in Ga-rich films with no In, such forms nearly always lie over their site's form at +1 in HSE06, even with the Fermi level at the conduction edge."], "atoms": [{"line": "O 1s of atom 86", "is": "a hydroxyl's O", "neighbours_(and_how_many_O_each_metal_has)": "Ga at 1.84 Å (4 O), In at 2.13 Å (6 O); H at 1.029 Å", "from_the_defect_Å": 1.03, "in_the_perfect_film": "Ga at 1.85 Å (5 O), Ga at 1.87 Å (4 O), In at 2.10 Å (6 O)", "moved_from_there_Å": 0.25, "initial-state_shift_in_r²SCAN_eV": 0.26, "of_which_the_change_from_the_perfect_film_eV": 0.29, "shift_with_the_hole_eV": {"r²SCAN": 0.89, "LAK": 0.98, "HSE06": 0.9}}, {"line": "Ga 2p of atom 53", "is": "a metal with a share of the trapped electrons", "neighbours": "O at 1.88, 1.90 and 1.91 Å; nearest metal Ga at 2.38 Å", "from_the_defect_Å": 2.33, "in_the_perfect_film": "O at 1.77, 1.83, 1.84 and 1.87 Å; nearest metal Ga at 2.76 Å", "moved_from_there_Å": 1.2, "s_electrons_gained_in_r²SCAN": 0.12, "initial-state_shift_in_r²SCAN_eV": -0.31, "of_which_the_change_from_the_perfect_film_eV": 0.08, "shift_with_the_hole_eV": {"r²SCAN": -0.83, "LAK": -0.88, "HSE06": -0.88}}, {"line": "Ga 2p of atom 30", "is": "a metal with a share of the trapped electrons", "neighbours": "O at 1.93, 1.97, 2.04 and 2.25 Å; nearest metal Ga at 2.38 Å", "from_the_defect_Å": 4.48, "in_the_perfect_film": "O at 1.87, 1.93, 1.97, 2.08 and 2.15 Å; nearest metal In at 3.11 Å", "moved_from_there_Å": 0.51, "s_electrons_gained_in_r²SCAN": 0.09, "initial-state_shift_in_r²SCAN_eV": -0.02, "of_which_the_change_from_the_perfect_film_eV": -0.56, "shift_with_the_hole_eV": {"r²SCAN": -0.57, "LAK": -0.58, "HSE06": -0.61}}], "other_atoms_within_4_Å": {"columns": "the atom (and its neighbours), its distance from the defect in Å, its initial-state shift in r²SCAN, and the change in that from the perfect film, in eV", "rows": ["O 169 (GaZn2) 1.49 -0.58 0.24", "Ga 31 (4 O, was 5 O) 2.13 0.38 0.12", "In 9 (6 O) 2.40 -0.18 0.07", "O 121 (InGa2) 2.55 -0.20 -0.40", "O 92 (InGa2) 2.60 0.00 0.14", "O 117 (In2GaZn) 2.67 0.03 0.04", "Zn 68 (5 O) 2.74 -0.16 0.14", "O 173 (In2Ga) 2.94 -0.45 -0.08", "O 124 (InGa2) 3.01 0.46 0.07", "Zn 63 (4 O) 3.25 -0.08 0.00", "Ga 54 (4 O) 3.57 0.04 -0.05", "In 13 (5 O, was 6 O) 3.68 0.03 -0.02", "O 171 (InGa2) 3.69 0.12 0.01", "In 19 (6 O, was 5 O) 3.71 -0.10 -0.01", "O 127 (InGa2, was Ga3) 3.76 0.02 -0.53", "O 168 (InGaZn2) 3.85 0.11 0.04", "O 132 (Ga3) 3.93 0.61 0.16", "O 148 (InGa2) 3.99 -0.29 0.01"]}, "initial-state_shifts_in_r²SCAN_of_the_cell's_101_O_other_than_a_hydroxyl's": {"mean_change_from_the_perfect_film_of_the_11_within_4_Å_eV": -0.03, "greatest_eV": {"here": 0.79, "at_the_same_sites_in_the_perfect_film": 0.7}, "number_over_+0.8_eV": {"here": 0, "at_the_same_sites_in_the_perfect_film": 0}}, "rough_addition_to_the_shifts_beside_the_defect_if_it_were_alone,_with_no_background_or_free_carriers,_as_a_point_charge_in_the_film's_calculated_static_permittivity_eV": -0.2, "mean_seconds_for_one_hole_on_16_vCPUs,_with_the_last_two_starting_from_r²SCAN's_orbitals": {"the start in PBEsol": 296, "r²SCAN": 473, "LAK": 563, "HSE06": 2867}, "run_times": ["r²SCAN ground state, with core levels and field gradients, in VASP, 2 runs (174 to 175 atoms): 748 to 905 s each on 16 vCPUs (AMD EPYC).", "single points with a core hole in r²SCAN, then LAK, then HSE06, in VASP, 3 runs (175 atoms): 3,876 to 4,801 s each on 16 vCPUs (AMD EPYC, Intel Xeon).", "LAK ground state, with core levels and field gradients, in VASP (175 atoms): 719 s on 16 vCPUs (Intel Xeon).", "HSE06 ground state, with core levels and field gradients, in VASP (175 atoms): 3,052 s on 16 vCPUs (AMD EPYC)."]}